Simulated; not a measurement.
{"formula": "LiHf2VF11", "space_group": "C2/m", "property": "relaxed structure and formation energy", "method": {"name": "r²SCAN+U (U = 1 eV on V)", "program": "dft", "known_error": "On oxides and halides with a U in our tests, it missed measured formation enthalpies by 0.03 eV per atom and volumes by 1% on average. Its competing phases and elements may have used any of our builds. Put on one zero, their energies agreed within 0.13 meV per atom in nine of ten, but about one magnetic run in fifty ended in another state."}, "notes": ["A learned potential took the relaxation's first steps, and DFT finished it. No distortion of lower symmetry was looked for, except any that an order of spins or orbitals brings, so the crystal may be unstable against one.", "The values with spin–orbit coupling rest on a further run, with no atom moved and the spins started along c. All the others leave it out.", "The hull is built from a list of measured and predicted phases of these elements, in the same method. Most of those were relaxed by a learned potential and then loosely by DFT, which in a few left the potential's cell as it was.", "The energies of the metals with a U, and of O₂, F₂ and Cl₂, each have a shift that is fitted to measured formation enthalpies.", "In our tests on fluorides of Cr and Co, the method favoured the metal's higher valence by about 0.2 eV per metal atom, which bears on the energy above the hull.", "A label such as F1 counts that element's sites, in the structure's order.", "The formation energy is relative to bcc Li, hcp Hf, V's fitted energy and F₂'s fitted energy.", "Our list of phases has no other structure of this formula, so none was compared.", "Its gap is called direct or indirect in the zone of the magnetic cell, which is twice as large as the crystal's primitive cell and folds its bands.", "In our tests on five chlorides and bromides, the gap in r²SCAN with a U was up to 1.5 eV too narrow. We have tested no fluoride, whose gap may be several eV too narrow.", "r²SCAN+U can choose the wrong magnetic order, or give one to a crystal that really has none."], "structure": {"cell": {"a": 8.874, "b": 6.64, "c": 7.778, "beta": 116.84}, "sites": [["Li", "2a", 0, 0, 0], ["Hf", "4i", 0.4886, 0, 0.2256], ["V", "2c", 0, 0, 0.5], ["F", "2d", 0, 0.5, 0.5], ["F", "4g", 0, 0.3255, 0], ["F", "4i", 0.2396, 0, 0.0985], ["F", "4i", 0.2594, 0, 0.6438], ["F", "8j", -0.0038, 0.2052, 0.2972]], "relaxed_in": "r²SCAN+U (U = 1 eV on V)", "before_relaxation": {"source": "a guess, made by putting other elements into another crystal's structure, and relaxing or resizing it with learned potentials", "space_group": "C2/m", "cell": {"a": 8.815, "b": 6.639, "c": 7.692, "beta": 116.52}, "sites": [["Li", "2a", 0, 0, 0], ["Hf", "4i", 0.4903, 0, 0.2261], ["V", "2c", 0, 0, 0.5], ["F", "2d", 0, 0.5, 0.5], ["F", "4g", 0, 0.326, 0], ["F", "4i", 0.2414, 0, 0.0996], ["F", "4i", 0.2581, 0, 0.6515], ["F", "8j", 0.0003, 0.2061, 0.2998]]}}, "values": {"formation_energy_eV_per_atom": -3.762, "energy_above_hull_meV_per_atom": 1, "band_gap_eV": 2.76, "gap_is_direct": true, "least_direct_gap_eV": 2.76, "density_g_per_cm3": 5.07, "volume_Å3_per_atom": 13.63, "magnetic_order": "antiferromagnetic", "kind_of_order_is_decided_in_this_method": true, "net_moment_μB_per_formula_unit": 0.0, "formation_energy_with_spin_orbit_eV_per_atom": -3.76, "band_gap_with_spin_orbit_eV": 2.74, "dimensions_of_bonding": 3, "is_polar": false, "nearest_neighbours_Å": {"Li–F": 1.91, "Hf–F": 1.97, "V–F": 2.06}, "neighbours": {"Li": "8 F (2 at 1.91, 2 at 2.16 and 4 at 2.70 Å, the nearest two 180° apart) [distorted LiF₈ hexagonal bipyramid]", "Hf": "7 F at 1.97 to 2.14 Å [HfF₇ pentagonal bipyramid]", "V": "6 F (2 at 2.06 and 4 at 2.07 Å) [VF₆ octahedron, angles 82 to 98°]", "F1": "2 Hf at 2.09 Å (180° apart)", "F2": "2 Hf at 2.14 Å and 1 Li at 2.16 Å", "F3": "1 Li at 1.91 Å and 1 Hf at 1.97 Å", "F4": "1 Hf at 2.00 Å and 1 V at 2.06 Å (Hf–F–V 178°)", "F5": "1 Hf at 2.03 Å, 1 V at 2.07 Å (Hf–F–V 146°) and 1 Li at 2.70 Å"}, "shortest_distances_of_other_pairs_Å": {"Hf–Hf": 3.6, "Li–Hf": 3.78, "Li–V": 3.89, "Hf–V": 3.92}, "lowest_mixture_of_other_formulas": [{"formula": "HfVF6", "space_group": "Fm-3m", "share_of_atoms": 0.533, "formation_energy_eV_per_atom": -3.682, "structure_is_from": "the Materials Project"}, {"formula": "Li2HfF6", "space_group": "P-31m", "share_of_atoms": 0.3, "formation_energy_eV_per_atom": -3.726}, {"formula": "HfF4", "space_group": "P4_2/m", "share_of_atoms": 0.167, "formation_energy_eV_per_atom": -4.093, "structure_is_by_analogy": true}], "energy_above_that_mixture_meV_per_atom": 1}, "notes_on_the_results": {"notes": ["The lowest orders that were compared lie within 1 meV per magnetic atom of each other, so in this method the crystal would order only below about 10 K, if at all, unless other pairs of spins couple more strongly.", "Through its 8 F, Li shares edges with 4 Hf and 2 V, and corners with 2 Hf. Through its 7 F, Hf shares edges with 2 Li and 1 Hf, and corners with 1 Li, 1 Hf and 3 V. Through its 6 F, V shares edges with 2 Li, and corners with 6 Hf.", "The HfF₄ in the mixture lies 6 meV per atom below a measured form, which is in space group C2/c (COD 1539700).", "The relaxed crystal is itself among the listed phases, one built by analogy with a form of NaHf₂VF₁₁.", "Occupations of the d shells' natural orbitals, out of 1 for each spin, with U = 1 eV on V: V, majority 0.99 × 3, 0.10 × 2 and minority 0.09 × 2, 0.03 × 3."]}, "run_times": {"relaxation_and_ground_state": ["The learned potential PET-OMat, first guess at the structure, which DFT may not use (15 atoms): 21 s on 4 vCPUs (Intel Xeon).", "r²SCAN+U single point, 6 runs (15 atoms): from 12 s (48 k-points, spin-polarised) to 35 s (60 k-points, spin-polarised, light settings) on 4 vCPUs (Intel Xeon), summing to 1.9 min.", "r²SCAN+U single point, 7 runs (spin-polarised): from 6 s (30 atoms, 24 k-points, light settings) to 35 s (30 atoms, 120 k-points) on 16 vCPUs (Intel Xeon), summing to 1.8 min.", "r²SCAN+U relaxation (15 atoms, 48 k-points, spin-polarised, 6 steps): 8 s on 16 vCPUs (Intel Xeon).", "r²SCAN+U single point with band energies, 3 runs (30 atoms, spin-polarised): from 10 s (18 k-points, bands at 11 k-points) to 46 s (120 k-points, bands at 48 k-points) on 16 vCPUs, summing to 99 s.", "r²SCAN+U+SOC single point with band energies (30 atoms, 18 k-points, bands at 11 k-points): 39 s on 16 vCPUs (Intel Xeon).", "Together these used 77 vCPU-minutes."]}}